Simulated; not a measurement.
{"formula": "K2EuF6", "space_group": "Immm", "property": "Mössbauer parameters", "of": {"nucleus": "151Eu"}, "method": {"name": "r²SCAN", "program": "dft", "known_error": "In our tests its isomer shifts missed 26 measured ones by 1.3 mm/s on average, of a range of 14."}, "notes": ["The parameters are for atoms at rest. Velocities are for the γ ray of 21.54 keV. The coupling is eQVzz, for the ground level's tabulated quadrupole moment Q of +903 mb (Stone, IAEA, INDC(NDS)-0833, 2021).", "The isomer shift is against EuF₃, from the density at the nucleus by a straight line that is fitted to the measured shifts of 26 sites. It spreads the shifts of Eu(II) about half as widely again as they are measured. For Eu(III) it has held only in oxides and a fluoride. Beside Cl and Br, r²SCAN left that ion partly divalent, and its shift 4 mm/s too low. We haven't compared this nucleus's calculated couplings with measured ones.", "Spin–orbit coupling is left out, which can move the gradients at and beside Eu. In our tests it moved some heavy elements' by next to nothing, and Bi's in Bi₂Se₃ by over half.", "The gradients are those of the magnetic state, whose order, uneven filling of the orbitals or slight distortion can give a site a gradient or an asymmetry that the structure's symmetry forbids.", "The remaining notes are on the crystal's structure and ground state.", "r²SCAN puts Eu's filled 4f levels too high, which narrows the gap of a compound of divalent Eu or closes it, and its volume can be 5% too small. It also binds trivalent Eu too weakly, by about 0.6 eV for each Eu atom beyond its usual error, in our test against measurement.", "Beside the open 4f shell of trivalent Ce, Eu or Yb, the gap in r²SCAN usually opens at the 4f levels, and was 4 to 8 times too narrow in our tests on five oxides.", "r²SCAN can choose the wrong magnetic order, or give one to a crystal that really has none."], "caution": "The crystal's structure or ground state is in some doubt; see the notes after the results.", "values": {"sites": {"Eu": {"isomer_shift_mm_per_s": 8.8, "quadrupole_coupling_mm_per_s": null}}}, "structure": {"cell": {"a": 4.033, "b": 6.112, "c": 12.105}, "sites": [["K", "4i", 0, 0, 0.3354], ["Eu", "2a", 0, 0, 0], ["F", "4h", 0, 0.2986, 0.5], ["F", "8l", 0, 0.2203, 0.1411]], "relaxed_in": "r²SCAN", "starting_structure": "a guess, made by putting other elements into another crystal's structure, and relaxing or resizing it with learned potentials"}, "ground_state": {"method": "r²SCAN", "program": "dft", "energy_above_hull_meV_per_atom": 0, "magnetic_order": "ferromagnetic", "kind_of_order_is_decided_in_this_method": false}, "notes_on_the_results": {"notes": ["At Eu the calculation gives a quadrupole coupling eQVzz of +12.03 mm/s, from Vzz = +9.57 along a and η = 0.60, with Vzz in 10²¹ V/m².", "No quadrupole coupling is given as a value, since the f shell isn't half full, and this calculation can't be relied on for which of its orbitals are filled.", "No hyperfine field is given, since in our tests at Eu and Gd its contact part was 3 to 8 times the whole measured field.", "The remaining notes are on the crystal's structure and ground state.", "Learned potentials relaxed some other structures of this formula and put them higher, and DFT didn't calculate them, so one may still be lower.", "Its Eu has a moment of about 6 μB, which marks it as trivalent, or nearly so. The real trivalent ion has no moment in its ground state, since its orbital moment, which is left out here, cancels its spin. r²SCAN also puts its one empty majority-spin 4f level at or just above the Fermi level, which closes any real gap or makes it far too narrow.", "The magnetic order is undecided, since the lowest states are too close to rank with confidence."]}, "run_times": {"this_property": ["r²SCAN single point with electric field gradients (9 atoms, 324 k-points, spin-polarised): 1.7 min on 4 vCPUs (Intel Xeon)."]}}